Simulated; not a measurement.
{"what": "The passage of one Pb atom through monolayer GaS with one S vacancy in the upper face.", "series": ["Metals through monolayer GaS with one S vacancy in the upper face (the metal changes)", "Pb through openings in monolayer GaS (the opening changes)", "Pb through sheets with one chalcogen vacancy in the upper face (the sheet changes)"], "method": "Plane-wave PAW DFT in our DFT code, with a smooth cutoff about 360 eV, Gaussian smearing of 0.01 eV, a dipole correction and a search for lower electronic states at each minimum and top. Structures, and every value that names no other method, are from r²SCAN+rVV10 on Γ alone, at its own lattice constant. The values of HSE06+rVV10, rev-vdW-DF2, RPBE are single points at those structures, and not their own minima or saddles. HSE06's rVV10 has our DFT code's own fitted damping. RPBE has no dispersion. Each value under energies includes the change that r²SCAN+rVV10 gave on a Γ-centred 3×3 k-mesh. The periodic cell is neutral, with one guest, and the sheet free-standing, with no substrate, metal film or field. Energies are static, with no zero-point or thermal terms, and with collinear spin and no spin–orbit coupling.", "search": "The learned potential PET-MAD-S 1.6 proposed the structures: it dropped the atom on up to ten spots of each face (or of one, where they're alike) and put it at 16 random places in the sheet, all within 2.7 Å of the defect's middle, and relaxed 15 ways through, of which 3 had their minima relaxed in DFT. The minima and tops given here were then relaxed in r²SCAN+rVV10, with every atom free and the cell fixed, the tops by a climbing elastic band. The atom was also dropped into the widest channel in r²SCAN+rVV10 itself. The path is the lowest over all those hops, which may be joined through copies by symmetry. Hops that looked far lower than the highest weren't climbed. No path was tried on which the atom stays behind in place of one of the sheet's, so a lower route may exist.", "lab_check": "The barriers are unchecked, as we found no measured one for a metal's passage through a known opening. Against related measurements, mostly on supported sheets or bulk crystals, r²SCAN+rVV10 missed two of our marks. Taking a top under the free atom's energy plus 0.3 eV as passable, it gave 4 of 5 reported outcomes (3 of them inferred with DFT's help), but not the only one that was blocked, Au at bilayer silica. For K on graphene it gave a binding 46% (0.46 eV) stronger, and a height just over 7% lower, than those on graphite, against marks of 25% and 7%. It met our marks on 6 bond lengths in graphene's holes (1.2% off on average; 4 are EXAFS fits of N-doped carbon powders) and on adatoms' sites and magnetism (5 of 6 right, but not Co's site).", "known_errors": "The search can miss a lower path or minimum. A second one, with other random starts and twice the effort, moved 5 of 58 random cases' barriers by over 0.1 eV: one down by 0.4 eV (53%), and four up by 8 to 14%. Another learned potential led DFT to a barrier over 0.1 eV lower in 2 of 27 (by 4 to 5%), and to such a deeper minimum in 1 of 28 (by 7% of its binding). Cells about twice as large moved 10 barriers by 0.05 eV on average (1.5% of their mean, but 45% of the smallest), and their binding energies by up to 7%, though the cases that depend most on the k-mesh weren't among them. In 4 cases VASP, on the same structures, differed by up to 0.02 eV in the barrier (at most 8%) and up to 0.13 eV in the binding energy (29% of that one).", "definitions": "A minimum counts if the guest has pulled none of the sheet's atoms from its place and lies within 3.5 Å of the defect's axis, or else only where no other was found. A landing is the lowest such one that an atom dropped from that side relaxed into, which can lie within the sheet, or at which the proposed paths stopped at over 2.8 Å from the middle on that side, if the way from there has the same top. A barrier is the path's top over that landing, so it leaves out the energy to get away again afterwards. The binding energy is the free atom's and the empty sheet's, less that of the deepest minimum that counts, which needn't lie on the path. A height is over the sheet's middle plane, as that lies about the atom. The solid metal is fcc Pb. An atom is out of its place if it has lost over half of its bonds or, except at a landing, if the guest has taken its site. Such exchanges weren't searched for, and can lie much deeper.", "empty_sheet": {"cell": "Ga32S31", "unstrained_lattice_constant_A": 3.577, "faces_are_alike": false, "widest_straight_channel_radius_to_the_nuclei_A": 1.96, "cell_moment_muB": {"r²SCAN+rVV10": 0.0, "HSE06+rVV10": 0.0, "rev-vdW-DF2": 0.0, "RPBE": 0.0}, "highest_filled_and_lowest_empty_level_from_the_upper_vacuum_eV": {"r²SCAN+rVV10": [-6.12, -4.05], "HSE06+rVV10": [-6.36, -3.89]}, "about": "This is the lowest form that was found from starts near the plain cut. One whose atoms have hopped to other sites could be lower.", "largest_move_as_the_opening_relaxed_A": 0.27}, "free_atom_moment_muB": {"r²SCAN+rVV10": 2.0, "HSE06+rVV10": 2.0, "rev-vdW-DF2": 2.0, "RPBE": 2.0}, "outcome": "In r²SCAN+rVV10 the cell's moment is 2 μB at the upper landing and 0 at the top, so the barrier assumes that the spin changes freely on the way.", "energies": {"barrier_from_above_eV": {"r²SCAN+rVV10": 3.29, "HSE06+rVV10": 3.11, "rev-vdW-DF2": 2.57, "RPBE": 2.69}, "barrier_from_below_eV": {"r²SCAN+rVV10": 1.96, "HSE06+rVV10": 1.75, "rev-vdW-DF2": 1.53, "RPBE": 1.77}, "binding_energy_eV": {"r²SCAN+rVV10": 2.46, "HSE06+rVV10": 2.52, "rev-vdW-DF2": 2.26, "RPBE": 1.52}, "top_over_the_free_atom_eV": {"r²SCAN+rVV10": 0.83, "HSE06+rVV10": 0.6, "rev-vdW-DF2": 0.31, "RPBE": 1.17}, "deepest_minimum_over_the_solid_metal_eV": {"r²SCAN+rVV10": 0.64}, "top_over_the_solid_metal_eV": {"r²SCAN+rVV10": 3.93}, "deepest_minimum_over_an_adatom_on_the_perfect_sheet_eV": {"r²SCAN+rVV10": -1.71, "HSE06+rVV10": -1.76, "rev-vdW-DF2": -1.45, "RPBE": -1.19}, "top_over_an_adatom_on_the_perfect_sheet_eV": {"r²SCAN+rVV10": 1.58, "HSE06+rVV10": 1.35, "rev-vdW-DF2": 1.12, "RPBE": 1.49}}, "agreement": {"barrier_from_above": "The 4 functionals span 0.72 eV (22% of r²SCAN+rVV10's value), and agree on the sign.", "binding_energy": "The 4 functionals span 1.00 eV (41% of r²SCAN+rVV10's value), and agree on the sign.", "top_over_the_free_atom": "The 4 functionals span 0.86 eV (104% of r²SCAN+rVV10's value), and agree on the sign."}, "rates": {"about": "log₁₀ of the passages a second of an atom at the upper landing, by Arrhenius's law with an assumed, and not calculated, attempt frequency of 10¹³ per second. It leaves out getting away on the far side, and the atom's leaving by easier ways.", "at_100_C": {"r²SCAN+rVV10": -31.4, "HSE06+rVV10": -29.0, "rev-vdW-DF2": -21.7, "RPBE": -23.3, "spread_in_decades": 9.7}, "at_400_C": {"r²SCAN+rVV10": -11.6, "HSE06+rVV10": -10.3, "rev-vdW-DF2": -6.2, "RPBE": -7.1, "spread_in_decades": 5.4}}, "landing_from_above": {"height_A": 3.38, "nearest_neighbours_A": {"Ga": [2.9, 2.9, 2.9]}, "guest_hirshfeld_moment_muB": 0.77, "guest_bader_charge_e": 0.25, "largest_move_of_a_sheet_atom_A": 0.17, "cell_moment_muB": {"r²SCAN+rVV10": 2.0, "HSE06+rVV10": 2.0, "rev-vdW-DF2": 2.0, "RPBE": 2.0}, "highest_filled_and_lowest_empty_level_from_the_upper_vacuum_eV": {"r²SCAN+rVV10": [-5.41, -4.53], "HSE06+rVV10": [-5.63, -4.42]}}, "landing_from_below": {"height_A": -4.5, "nearest_neighbours_A": {"S": [2.77, 2.79]}, "guest_hirshfeld_moment_muB": 0.78, "guest_bader_charge_e": 0.65, "largest_move_of_a_sheet_atom_A": 0.41, "cell_moment_muB": {"r²SCAN+rVV10": 0.0, "HSE06+rVV10": 0.0, "rev-vdW-DF2": 0.0, "RPBE": 0.0}, "highest_filled_and_lowest_empty_level_from_the_upper_vacuum_eV": {"r²SCAN+rVV10": [-5.07, -4.47], "HSE06+rVV10": [-5.22, -4.35]}}, "top_of_the_path": {"height_A": -0.61, "nearest_neighbours_A": {"Ga": [2.67], "S": [2.67, 2.7]}, "guest_hirshfeld_moment_muB": 0.0, "guest_bader_charge_e": 0.78, "sheet_bonds_opened": ["Ga–Ga from 2.47 to 3.55 Å", "Ga–S from 2.33 to 4.56 Å", "Ga–S from 2.33 to 2.93 Å", "Ga–S from 2.33 to 4.34 Å"], "sheet_bonds_made": ["Ga–Ga from 4.38 to 2.63 Å", "Ga–S from 4.06 to 2.38 Å"], "largest_move_of_a_sheet_atom_A": 2.27, "cell_moment_muB": {"r²SCAN+rVV10": 0.0, "HSE06+rVV10": 0.0, "rev-vdW-DF2": 0.0, "RPBE": 0.0}, "highest_filled_and_lowest_empty_level_from_the_upper_vacuum_eV": {"r²SCAN+rVV10": [-5.63, -4.08], "HSE06+rVV10": [-5.82, -3.95]}, "energy_of_bending_the_sheet_alone_eV": 5.88}, "path": {"about": "From above to below, in r²SCAN+rVV10, without the finer mesh. Energies count from the landing from above, and the images' include the smearing's entropy.", "steps": [{"minimum_eV": 0.0, "height_A": 3.38, "nearest_neighbours_A": {"Ga": [2.9, 2.9, 2.9]}}, {"hop": "not climbed, as it looked far lower than the highest"}, {"minimum_eV": 1.07, "height_A": 1.18, "nearest_neighbours_A": {"Ga": [2.65, 2.7, 2.7]}}, {"hop": "climbed", "top_eV": 3.16, "images_height_A": [1.18, 0.88, 0.4, -0.22, -0.61, -1.14, -1.14, -0.87, -0.69], "images_eV": [1.07, 1.61, 2.67, 3.05, 3.16, 2.7, 1.98, 1.36, 1.15], "images_cell_moment_muB": [0, 0, 0, 0, 0, 0, 0, 0, 0]}, {"minimum_eV": 1.15, "height_A": -0.69, "nearest_neighbours_A": {"S": [2.67, 2.67, 2.69]}}, {"hop": "climbed", "top_eV": 2.45, "images_height_A": [-0.69, -0.97, -1.12, -1.46, -2.29, -3.61, -4.2, -4.41, -4.5], "images_eV": [1.15, 1.66, 1.94, 2.24, 2.45, 1.39, 1.34, 1.5, 1.21], "images_cell_moment_muB": [0.0, 0.0, 0.0, 0.0, 0.0, 0.0, 0.0, 0.0, 2.0], "its_dips_relaxed": [{"minimum_eV": 1.24, "height_A": -4.2, "nearest_neighbours_A": {"S": [2.66, 2.69, 2.69]}}]}, {"minimum_eV": 1.21, "height_A": -4.5, "nearest_neighbours_A": {"S": [2.77, 2.79]}}], "crosses_this_far_from_the_axis_A": 1.7, "higher_paths_tops_eV": [3.38]}, "structures": {"about": "Cartesian positions in Å, from r²SCAN+rVV10, of the guest and of 24 of the sheet's atoms about its way.", "cell": [[14.308, 0.0, 0.0], [-7.154, 12.391, 0.0], [0.0, 0.0, 19.0]], "empty": ["Ga -1.56 0.90 1.17", "Ga -1.74 1.00 -1.29", "S 0.00 0.00 -2.47", "S -1.74 2.99 2.26", "S -1.79 3.10 -2.29", "Ga 0.00 -1.80 1.17", "Ga 0.00 -2.01 -1.29", "S 1.72 -3.00 2.26", "S 1.79 -3.10 -2.29", "Ga 1.56 0.90 1.17", "Ga 1.74 1.00 -1.29", "S 3.46 0.01 2.26", "S 3.58 0.00 -2.29", "Ga 0.00 4.12 1.22", "Ga 0.00 4.14 -1.22", "S 1.74 2.99 2.26", "S 1.79 3.10 -2.29", "Ga -5.32 1.03 1.24", "S -3.46 0.01 2.26", "S -3.58 0.00 -2.29", "Ga -3.57 -2.06 1.22", "Ga -3.59 -2.07 -1.22", "S -1.72 -3.00 2.26", "S -1.79 -3.10 -2.29"], "landing_from_above": ["Pb 0.00 0.00 3.37", "Ga -1.70 0.98 1.23", "Ga -1.77 1.02 -1.22", "S 0.00 0.00 -2.33", "S -1.79 3.10 2.27", "S -1.79 3.10 -2.28", "Ga 0.00 -1.96 1.23", "Ga 0.00 -2.04 -1.22", "S 1.79 -3.10 2.27", "S 1.79 -3.09 -2.28", "Ga 1.69 0.98 1.23", "Ga 1.77 1.02 -1.22", "S 3.57 0.00 2.27", "S 3.57 0.00 -2.28", "Ga 0.00 4.14 1.22", "Ga 0.00 4.14 -1.22", "S 1.79 3.10 2.27", "S 1.79 3.10 -2.28", "Ga -5.37 1.04 1.22", "S -3.58 0.00 2.27", "S -3.57 0.00 -2.28", "Ga -3.59 -2.07 1.22", "Ga -3.58 -2.07 -1.22", "S -1.79 -3.10 2.27", "S -1.79 -3.09 -2.28"], "landing_from_below": ["Pb -1.89 -0.03 -4.50", "Ga -1.49 1.10 1.30", "Ga -1.79 1.12 -1.13", "S -0.11 -0.03 -2.38", "S -1.80 3.17 2.34", "S -1.79 3.13 -2.33", "Ga 0.20 -1.86 1.20", "Ga 0.00 -2.13 -1.25", "S 1.83 -3.12 2.30", "S 1.81 -3.11 -2.35", "Ga 1.22 0.68 1.24", "Ga 1.73 1.02 -1.17", "S 3.43 -0.01 2.23", "S 3.53 0.00 -2.27", "Ga 0.01 4.15 1.26", "Ga -0.01 4.16 -1.19", "S 1.71 2.95 2.23", "S 1.76 3.08 -2.26", "Ga -5.29 1.03 1.23", "S -3.42 0.05 2.24", "S -3.57 -0.01 -2.27", "Ga -3.48 -2.03 1.22", "Ga -3.56 -2.13 -1.21", "S -1.65 -2.99 2.24", "S -1.80 -3.14 -2.34"], "top_of_the_path": ["Pb -1.71 0.12 -0.78", "Ga -1.36 0.61 3.37", "Ga -1.86 2.51 0.42", "S 0.19 -0.15 -2.67", "S -1.81 3.35 2.64", "S -1.81 3.10 -2.46", "Ga 0.18 -1.77 1.04", "Ga 0.18 -2.15 -1.46", "S 1.78 -3.03 2.23", "S 1.92 -3.23 -2.49", "Ga 1.51 0.69 1.08", "Ga 1.77 0.90 -1.36", "S 3.49 -0.04 2.18", "S 3.64 -0.06 -2.39", "Ga 0.01 4.17 1.31", "Ga -0.11 4.04 -1.30", "S 1.70 2.89 2.16", "S 1.75 3.06 -2.26", "Ga -5.39 1.04 1.15", "S -3.50 0.05 2.05", "S -3.76 -0.11 -2.48", "Ga -3.57 -2.05 1.08", "Ga -3.69 -2.16 -1.39", "S -1.67 -2.93 2.07", "S -1.78 -3.13 -2.37"]}, "run_times": ["relaxation with r²SCAN+rVV10 in our DFT code (4 atoms): 8 s on 8 vCPUs (AMD EPYC).", "starting structures, relaxed by the learned potential PET-MAD-S 1.6 (63 atoms): 28 s on 4 vCPUs (AMD EPYC).", "r²SCAN+rVV10 relaxations in our DFT code, with searches for lower electronic states, 39 runs (63 to 64 atoms): 27 to 555 s each on 16 vCPUs (AMD EPYC, AMD EPYC 9755, Intel Xeon).", "a search for resting places and paths, by the learned potential PET-MAD-S 1.6 (64 atoms): 2,261 s on 8 vCPUs (AMD EPYC).", "r²SCAN+rVV10 climbing elastic band in our DFT code, with a search for lower electronic states at its top, 12 runs (64 atoms): 200 to 3,330 s each on 16 vCPUs (AMD EPYC, AMD EPYC 9755, Intel Xeon).", "single points in our DFT code, with searches for lower electronic states, by r²SCAN+rVV10, rev-vdW-DF2, RPBE, 5 runs (1 to 64 atoms): 147 to 532 s each on 16 vCPUs (AMD EPYC, AMD EPYC 9755).", "HSE06+rVV10 single point in our DFT code, started from r²SCAN+rVV10's, with searches for lower electronic states, 4 runs (1 to 64 atoms): 18 to 32 s each on one H100.", "single points in our DFT code, with searches for lower electronic states, by r²SCAN+rVV10 (63 atoms): 766 s on 16 vCPUs (AMD EPYC 9755).", "HSE06+rVV10 single point in our DFT code, started from r²SCAN+rVV10's, with searches for lower electronic states (63 atoms): 15 s on one H200.", "r²SCAN+rVV10 relaxation of the solid metal in our DFT code (1 atoms): 24 s on 8 vCPUs (Intel Xeon)."]}